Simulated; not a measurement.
{"formula": "AgHg2AlS4", "space_group": "I-42m", "property": "Seebeck coefficient against doping and temperature", "of": {"carriers": "holes"}, "method": {"name": "Boltzmann equation at a constant relaxation time, on HSE06's bands with spin–orbit coupling, as our own script fitted them to its levels and r²SCAN's", "program": "The DFT code and BoltzTraP2 26.3.1", "known_error": "In our tests on 16 doped crystals with gaps under 1 eV in r²SCAN, it missed 66 measured coefficients by 20 μV/K in the median, and nine in ten by under 70."}, "notes": ["BoltzTraP2 interpolated the bands from 278 k-points that symmetry leaves distinct, and misses further points near the edges by about 1 meV.", "Each mass is that of one parabolic band with as many holes and the same conductivity or Seebeck coefficient.", "The values without an axis are for grains of all orientations side by side.", "While one sign of carrier conducts, the coefficient depends on how the relaxation time changes with energy, and not on its length. The second set of values has scattering in proportion to the density of states, which in doped crystals missed measurements by more, nearly always falling short, and sometimes had the wrong sign.", "Doping only moves the Fermi level in the static crystal's bands, which is crude at 10²¹ per cm³. Phonon drag and polarons are left out, and whether the crystal can be so doped or so heated isn't calculated.", "The remaining notes are on the crystal's structure and ground state.", "r²SCAN puts Cu's and Ag's filled d levels too high, so such a compound's gap is typically 0.6 to 1.1 eV too narrow, and can close."], "caution": "Some of these results are doubtful; see the notes after them.", "values": {"net_doping_per_cm3": [1e+18, 1e+19, 1e+20, 1e+21], "seebeck_coefficient_microvolt_per_K": {"300 K": [703, 505, 309, 132], "600 K": [777, 579, 381, 186], "900 K": [808, 610, 412, 213]}, "seebeck_coefficient_with_scattering_by_density_of_states_microvolt_per_K": {"300 K": [634, 437, 246, 103], "600 K": [753, 555, 359, 180], "900 K": [724, 606, 409, 217]}, "seebeck_coefficient_by_axis_microvolt_per_K": {"a": {"300 K": [704, 506, 311, 133], "600 K": [778, 580, 382, 186], "900 K": [808, 610, 412, 213]}, "c": {"300 K": [698, 500, 304, 127], "600 K": [774, 576, 378, 184], "900 K": [808, 610, 412, 215]}}, "conductivity_over_relaxation_time_1e18_per_ohm_m_s": {"300 K": [0.019, 0.19, 1.9, 17], "600 K": [0.016, 0.16, 1.5, 14], "900 K": [0.014, 0.14, 1.4, 13]}, "conductivity_over_relaxation_time_by_axis_1e18_per_ohm_m_s": {"a": {"300 K": [0.022, 0.22, 2.1, 19], "600 K": [0.018, 0.18, 1.8, 17], "900 K": [0.016, 0.16, 1.6, 15]}, "c": {"300 K": [0.014, 0.14, 1.4, 12], "600 K": [0.011, 0.11, 1.1, 10], "900 K": [0.0099, 0.099, 0.98, 9.3]}}, "undoped_seebeck_coefficient_microvolt_per_K": {"900 K": -669}, "undoped_seebeck_coefficient_with_scattering_by_density_of_states_microvolt_per_K": {"900 K": -797}, "undoped_seebeck_coefficient_by_axis_microvolt_per_K": {"a": {"900 K": -647}, "c": {"900 K": -716}}, "undoped_conductivity_over_relaxation_time_1e18_per_ohm_m_s": {"900 K": 0.00086}, "undoped_conductivity_over_relaxation_time_by_axis_1e18_per_ohm_m_s": {"a": {"900 K": 0.00088}, "c": {"900 K": 0.00081}}, "undoped_carriers_of_each_sign_per_cm3": {"900 K": 5600000000000000.0}, "fermi_level_below_the_valence_band_top_eV": {"300 K": [-0.14, -0.08, -0.02, 0.06], "600 K": [-0.35, -0.23, -0.11, 0.03], "900 K": [-0.57, -0.39, -0.21, -0.02]}, "conductivity_mass_in_electron_masses": {"300 K": [1.5, 1.5, 1.5, 1.7], "600 K": [1.8, 1.8, 1.8, 1.9], "900 K": [2.0, 2.0, 2.1, 2.2]}, "seebeck_mass_in_electron_masses": {"300 K": [5.1, 5.1, 5.1, 5.1], "600 K": [4.5, 4.5, 4.5, 4.2], "900 K": [3.8, 3.8, 3.8, 3.6]}, "highest_power_factor_over_relaxation_time_1e10_W_per_m_K2_s": {"300 K": 30, "600 K": 50, "900 K": 60}, "doping_at_that_power_factor_per_cm3": {"300 K": 7e+20, "600 K": 1e+21, "900 K": 1e+21}, "seebeck_coefficient_at_that_power_factor_microvolt_per_K": {"300 K": 159, "600 K": 186, "900 K": 213}, "gap_of_these_bands_eV": 1.55}, "structure": {"cell": {"a": 5.837, "c": 11.056}, "sites": [["Ag", "2a", 0, 0, 0], ["Hg", "4d", 0, 0.5, 0.25], ["Al", "2b", 0, 0, 0.5], ["S", "8i", 0.2283, 0.2283, 0.3865]], "relaxed_in": "r²SCAN", "starting_structure": "a calculated one, made by putting other elements into a structure from the Materials Project or the Crystallography Open Database and relaxing it with the learned potential PET-OMat"}, "ground_state": {"method": "r²SCAN", "program": "dft", "energy_above_hull_meV_per_atom": 22, "magnetic_order": "none"}, "notes_on_the_results": {"notes": ["The bands are r²SCAN's, corrected by a fit to HSE06's own levels at 53 k-points. Near the edges the fit misses a point that is left out of it by about 2 meV, on average.", "The bands have a gap of 1.55 eV, against a gap of 0.84 eV in r²SCAN with spin–orbit coupling.", "Within 0.3 eV of their top, the valence bands have maxima at a point near k = (0.54, 0, 0.01) (4 valleys, with one spin), at a point near k = (0.24, 0, 0.32) (4 valleys, with one spin, 0.01 eV lower), at a point near k = (0.53, 0, 0) (4 valleys, with one spin, 0.05 eV lower), at Γ (one valley, 0.12 eV lower) and further off at other points. Here k is in the reciprocal axes of the conventional cell. Valleys with a barrier of under 15 meV between them count as one. Where the coupling parts the spins, a valley that is named for a point may lie beside it.", "At 900 K and light doping, the undoped crystal's own electrons and holes shrink the second set's values, which then hang on the gap.", "The undoped values hang on the gap, and the coefficient above all on the assumption that electrons and holes have the same relaxation time. At 900 K they hold only for a perfect crystal, since a real one's defects can outnumber so few carriers. At 900 K the coefficient can be tens of μV/K off, since the sums count no state over 18 kT from the Fermi level. At 300 and 600 K the gap is too wide for the sums to give them.", "The highest power factor is sought among the dopings of 10¹⁷ to 10²¹ per cm³ that give the coefficient the carriers' own sign, and leave the Fermi level within 0.5 eV of the gap. At 600 and 900 K it is still rising at one of those limits."]}, "run_times": {"this_property": ["r²SCAN+SOC single point with band energies, 5 runs (8 atoms, 5×5×5 k-mesh): from 13 s (bands at 8 k-points) to 39 s (bands at 137 k-points) on 16 vCPUs (AMD EPYC), summing to 1.9 min.", "r²SCAN+SOC single point with band energies, 2 runs (8 atoms, 5×5×5 k-mesh): 24 s (bands at 5 k-points) and 27 s (bands at 3 k-points) on 4 vCPUs (AMD EPYC).", "Gaussian-process model of a hybrid's correction to the bands, 3 runs: 2 to 4 s each on 4 vCPUs (AMD EPYC), summing to 8 s.", "HSE06+SOC single point with band energies, 2 runs (8 atoms, 16 k-points, light settings): 3.2 min (bands at 28 k-points) and 3.3 min (bands at 20 k-points) on 16 vCPUs (AMD EPYC).", "BoltzTraP2, band interpolation and Boltzmann transport (8 atoms, 12 bands, 278 irreducible k-points): 15 s on 4 vCPUs (AMD EPYC).", "BoltzTraP2, band interpolation and search for valleys (8 atoms, 12 bands, 278 irreducible k-points): 13 s on 4 vCPUs (AMD EPYC).", "Together these used 2.3 vCPU-hours."]}}